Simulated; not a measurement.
{"formula": "Sb2C4O5F12", "space_group": "C2/c", "property": "Mössbauer parameters", "of": {"nucleus": "121Sb"}, "method": {"name": "r²SCAN+rVV10", "program": "dft", "known_error": "In our tests its isomer shifts missed 16 measured ones by 0.5 mm/s on average, and its quadrupole couplings missed 83 measured ones of various elements, three of them Sb's, by 10% in the median."}, "notes": ["The parameters are for atoms at rest. Velocities are for the γ ray of 37.13 keV. The coupling is eQVzz, for the ground level's tabulated quadrupole moment Q of −543 mb (Stone, IAEA, INDC(NDS)-0833, 2021).", "The isomer shift is against InSb, from the density at the nucleus by a straight line that is fitted to the measured shifts of 16 sites. In our tests that line put InSb itself at +0.47 mm/s, and not at zero. How well it ranks similar crystals hasn't been tested.", "Spin–orbit coupling is left out, which can move the gradients at and beside Sb. In our tests it moved some heavy elements' by next to nothing, and Bi's in Bi₂Se₃ by over half.", "The remaining notes are on the crystal's structure and ground state.", "In a crystal of molecules, the gap in r²SCAN+rVV10 was typically 35 to 45% narrower than by G₀W₀ in our tests."], "values": {"sites": {"Sb": {"isomer_shift_mm_per_s": 9.02, "quadrupole_coupling_mm_per_s": 5.35, "Vzz_1e21_V_per_m2": -12.2, "asymmetry": 0.34, "Vzz_axis": "towards a neighbouring O"}}}, "structure": {"cell": {"a": 12.261, "b": 13.431, "c": 9.004, "beta": 123.08}, "sites": [["Sb", "8f", 0.0293, 0.1872, 0.4602], ["C", "8f", 0.1755, 0.0614, 0.3371], ["C", "8f", 0.2031, 0.4926, 0.0797], ["O", "4e", 0, 0.2492, 0.25], ["O", "8f", 0.1354, 0.0983, 0.1879], ["O", "8f", 0.1322, 0.0731, 0.4343], ["F", "8f", 0.0539, 0.1065, 0.646], ["F", "8f", 0.0684, 0.2786, 0.0054], ["F", "8f", 0.1007, 0.454, 0.4572], ["F", "8f", 0.189, 0.2518, 0.6082], ["F", "8f", 0.1805, 0.461, 0.1995], ["F", "8f", 0.2199, 0.4163, 0.0015]], "relaxed_in": "r²SCAN+rVV10", "starting_structure": "a measured one from the Crystallography Open Database"}, "ground_state": {"method": "r²SCAN+rVV10", "program": "dft", "energy_above_hull_meV_per_atom": 175, "magnetic_order": "none"}, "notes_on_the_results": {"notes": ["By Löwdin's projections, Sb's valence shell holds 0.93 s and 1.54 p electrons, of which the p orbital along the axis of Vzz holds 0.52 electrons, and the two across it 0.51 each on average. These counts move charge from anions to cations, so they compare only between sites with like neighbours, and to about 0.03 electron. In our tests an imbalance of under 0.2 electron followed the gradient poorly. In a few test crystals an s electron was worth about −19 mm/s of shift, and a p electron +1.", "The remaining notes are on the crystal's structure and ground state.", "Its volume ends 9% smaller than in the measured structure from which it began. The calculation leaves out thermal and zero-point expansion."]}, "run_times": {"this_property": ["r²SCAN+rVV10 single point with electric field gradients (46 atoms, 60 k-points): 35 s on 16 vCPUs (Intel Xeon).", "r²SCAN+rVV10 single point (46 atoms, 60 k-points): 49 s on 16 vCPUs (Intel Xeon).", "Together these used 22 vCPU-minutes."]}}